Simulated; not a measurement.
{"formula": "Na2Ag2NpTe4", "space_group": "C2/m", "property": "magnetic ordering temperature, exchange couplings and magnons", "method": {"name": "r²SCAN linear response, with a classical Monte Carlo", "program": "The DFT code and UppASD 6.0.2", "known_error": "Our tests had too few crystals with such spins to give its error."}, "notes": ["These values belong to the calculated collinear order, which may well not be the real one, and another order would have others.", "The spins are turned slightly, with all the electrons free to relax, and the energy is mapped on E = −Σ J e·e over pairs of unit vectors, so a positive J favours parallel spins.", "The response is on a k-mesh of 64 points, with 192 empty bands and a smearing of 0.05 eV.", "The Curie–Weiss temperature is much rougher than an ordering temperature, and can have the wrong sign where couplings compete.", "With the same couplings, quantum spins S would have mean-field and Curie–Weiss temperatures (S + 1)/S times as large as these classical ones.", "The remaining notes are on the crystal's structure and ground state.", "A partly filled 5f shell has several states in r²SCAN, and a calculation can end in one that is up to 0.1 eV per atom above the lowest, with another gap and another ranking of the magnetic orders.", "The ground state's moments on neptunium are the spins alone, without the orbital moments that spin–orbit coupling brings. The real moments on neptunium, and their order, may be quite different, or they may vanish.", "r²SCAN+rVV10 can choose the wrong magnetic order, or give one to a crystal that really has none."], "caution": "Some of these results are doubtful; see the notes after them.", "values": {"neel_temperature_K": null}, "structure": {"cell": {"a": 15.858, "b": 4.386, "c": 8.135, "beta": 115.06}, "sites": [["Na", "4i", 0.1317, 0, 0.5752], ["Ag", "4i", 0.3131, 0, 0.0063], ["Np", "2a", 0, 0, 0], ["Te", "4i", 0.2107, 0, 0.2311], ["Te", "4i", 0.5023, 0, 0.7367]], "relaxed_in": "r²SCAN+rVV10", "starting_structure": "a calculated one from the Alexandria database"}, "ground_state": {"method": "r²SCAN+rVV10", "program": "dft", "energy_above_hull_meV_per_atom": 20, "magnetic_order": "antiferromagnetic"}, "notes_on_the_results": {"notes": ["Because of the f moments of Np, none of the figures below is given as a value.", "In this calculation it is an insulator, with a gap of 0.27 eV. That is judged on a k-mesh, between whose points so narrow a gap may close. Its spins are Np 3.10 μB, with what they induce around them. Spin–orbit coupling is left out, and the functional describes the f moments of Np badly, so what follows may be far from the truth.", "The chief couplings in meV, each with the first atom's number of such neighbours and how their spins lie: Np–Np −4.10 (2 at 4.39 Å, opposed), −1.97 (2 at 8.13 Å, opposed), −1.18 (4 at 8.23 Å, half opposed), −2.25 (2 at 8.77 Å, parallel), −0.32 (4 at 8.90 Å, half opposed), +0.15 (4 at 9.24 Å, parallel).", "All of one atom's couplings add up to: Np +8.54 meV. In such a sum each counts as positive where it favours this order. The model fades them out between 7 and 14 Å, and each sum is of the faded ones, though the chief couplings are given whole. In the model, parallel spins lie 15 meV per spin above this order, with the structure held.", "Cooled in UppASD, the model ends in a spiral or canted state, 1.5 meV per spin below this order. That gain is 26.1% of the cooled state's energy. In that state the Np–Np pairs at 4.39 Å that are opposed in this order have a mean cosine of −0.50, and the Np–Np pairs at 8.77 Å that are parallel in this order have a mean cosine of −0.50.", "In a classical Monte Carlo (UppASD) the cooled state orders at 24 K, against 45 K in mean field. That state isn't the collinear order that was calculated. Couplings from small turns may not hold so far from the calculated order, so they suggest only that turning some spins would lower it. The Curie–Weiss temperature is −80 K for these classical spins.", "In our tests this response put near neighbours' couplings up to about 4 meV too far in favour of the order that it started from. With couplings as weak as these, that can decide whether the order is stable, and raise its temperature and its magnons' energies and speeds.", "The remaining notes are on the crystal's structure and ground state.", "Against the structure on which the magnetic orders were first compared, the lowest one's relaxation strains the crystal by up to 1.1% and shifts atoms by up to 0.05 Å.", "The ground state's band edges weren't searched for again with spin–orbit coupling, so its gap with that may be too wide.", "In r²SCAN+rVV10, a gap as narrow as this crystal's is often half the real one, or less."]}, "run_times": {"this_property": ["r²SCAN single point (18 atoms, 36 k-points, spin-polarised, light settings): 3.0 min on 16 vCPUs (Intel Xeon).", "r²SCAN single point with exchange couplings (18 atoms, 4×4×4 k-mesh, spin-polarised): 14 min on 32 vCPUs (Intel Xeon).", "UppASD, classical Heisenberg Monte Carlo temperature scan with the model's ground state (2 spins and 44 couplings per cell, supercells of some thousands of spins): 25 s on 16 vCPUs (Intel Xeon).", "Together these used 8.5 vCPU-hours."]}}